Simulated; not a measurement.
{"material": "amorphous Si₁O₁.₇₁N₀.₁₉ on Si", "family": "amorphous insulators on silicon, germanium and other cubic channels", "design": {"channel": "Si", "host": "Si", "guest": null, "share": 0.4, "nitrogen": 0.1}, "what": "one periodic stack of amorphous Si₁O₁.₇₁N₀.₁₉ and Si(001), with two interfaces", "formula": "N10O91Si133", "method": "A stack is periodic, with two abrupt interfaces on Si(001), and has no native oxide, interlayer, hydrogen or fixed charge. The insulator has just enough extra anions to take the electrons of the faces' cut bonds. The insulator was melted and quenched between the faces by the learned potential PET-MAD, with every mass set to 25 u, under restraints that keep the channel whole, its back bonds free of anions, the anions apart and the film unpolarised. Then r²SCAN relaxed it for up to about eight steps at one k-point, with the channel's inner planes held, and lined up the two sides by the potentials at their atoms. The insulator's edges are medians over 6 cells of the glass alone, which PET-MAD quenched and r²SCAN relaxed. They are from PBE0 with 1/ε∞ of exact exchange, in one snapshot of PET-MAD's zero-point and 300 K vibrations. The channel's edges are HSE06's at r²SCAN's lattice, with the valence edge raised as spin–orbit coupling raises r²SCAN's. The code is our DFT code, but for the channel's lattice and spin–orbit shift and the glass's ε∞, which are VASP's.", "check_against_measurements": {"summary": "This method failed its check, against internal photoemission from one group on 12 channels and photoemission from seven groups on silicon. Between channels, a change in the insulator's conduction edge over the channel's valence edge was 0.68 eV off (root mean square), where 0.5 was allowed and predicting no change gives 0.70. A change of insulator was 0.69 eV off for electrons, against 0.64, and 0.87 for holes, against 0.92. Without silica, both were about twice as far off as predicting no change. Against internal photoemission, the conduction edges of insulators other than silica lay 0.5 eV too low on silicon, on average, and 0.5 eV too high on germanium. Barriers for holes were 0.7 eV too high on average, and Al₂O₃'s and HfO₂'s on silicon 0.9 to 2.3 eV too high. Nine of the alloy channels weren't compared, SiGe among them. The channel's gap, which the barrier for electrons subtracts, is unchecked, as are the density, the permittivity and the bonds.", "properties": {}}, "caveats": ["The potential feels no long-range field, and it sets where the ions near the interface end up, and so the interface's dipole. Melting eight pairs again in r²SCAN moved their mean barriers by up to 0.7 eV, and the standard errors leave that out.", "A stack has a gap if r²SCAN gives it over 0.3 eV at its one k-point. The others are averaged in, and the mean is unsound if they are the majority.", "By our own rule, a cell is partly crystallised if its cations' strongest Bragg peak is over half a perfect crystal's. Glassy ones have 0.15 to 0.4 of it, and some lie between.", "The hybrid's gaps of these glasses can miss those of real films by about 2 eV either way. Silica's is 9.9 eV against a measured 8.9 (Afanas'ev and Stesmans, 2000)."], "against_photoemission": "This very pair wasn't compared. In the check's SiO₂ on Si, the insulator's conduction edge over the channel's valence edge is 0.11 eV below the median of 3 series of measurements (whose values span 0.2 eV), and the barrier for holes is 1.13 eV above the median of 5 series of measurements (whose values span 0.5 eV). Nitrogen moves the valence edge, and this design may miss by another amount.", "this_stack": {"electron_barrier_ev": 3.045, "hole_barrier_ev": 4.385, "r2scan_gap_at_one_k_point_ev": 1.097}, "mean_of_all_stacks": {"electron_barrier_ev": 2.568, "hole_barrier_ev": 4.861, "percent_with_a_gap": 100.0}, "partly_crystallised": false, "strongest_bragg_peak_of_the_cations": 0.243, "mean_atom_of_the_channel_faces": {"bonds_to_insulator_anions": 2.0, "bonds_to_insulator_cations": 0.0, "bonds_along_the_face": 0.0, "share_with_under_four_bonds": 0.0}, "largest_force_left_ev_angstrom": 0.114, "quench_ps": 13.8, "structure_from_learned_potential": {"lattice_angstrom": [[10.88, 0.0, 0.0], [0.0, 10.88, 0.0], [0.0, 0.0, 32.968]], "sites_fractional": [["Si", 0.9847, 0.9715, 0.4047], ["Si", 0.2935, 0.2714, 0.4086], ["Si", 0.0021, 0.52, 0.4184], ["Si", 0.2087, 0.7286, 0.4204], ["Si", 0.534, 0.0232, 0.412], ["Si", 0.7425, 0.2273, 0.4135], ["Si", 0.4934, 0.4794, 0.4141], ["Si", 0.7649, 0.7894, 0.4148], ["Si", 0.1238, 0.3768, 0.377], ["Si", 0.388, 0.124, 0.3689], ["Si", 0.1255, 0.8595, 0.3684], ["Si", 0.3736, 0.6303, 0.3794], ["Si", 0.6327, 0.3728, 0.3724], ["Si", 0.8778, 0.1242, 0.3698], ["Si", 0.6305, 0.8825, 0.3688], ["Si", 0.8671, 0.6291, 0.3757], ["Si", 0.0046, 0.2541, 0.3316], ["Si", 0.2515, 0.9979, 0.3309], ["Si", 0.9939, 0.7422, 0.3294], ["Si", 0.2505, 0.5039, 0.3337], ["Si", 0.5077, 0.2528, 0.3288], ["Si", 0.7534, 0.0037, 0.3279], ["Si", 0.497, 0.7499, 0.3329], ["Si", 0.7511, 0.5023, 0.3315], ["Si", 0.125, 0.125, 0.2888], ["Si", 0.375, 0.375, 0.2888], ["Si", 0.125, 0.625, 0.2888], ["Si", 0.375, 0.875, 0.2888], ["Si", 0.625, 0.125, 0.2888], ["Si", 0.875, 0.375, 0.2888], ["Si", 0.625, 0.625, 0.2888], ["Si", 0.875, 0.875, 0.2888], ["Si", 0.0, 0.0, 0.2475], ["Si", 0.25, 0.25, 0.2475], ["Si", 0.0, 0.5, 0.2475], ["Si", 0.25, 0.75, 0.2475], ["Si", 0.5, 0.0, 0.2475], ["Si", 0.75, 0.25, 0.2475], ["Si", 0.5, 0.5, 0.2475], ["Si", 0.75, 0.75, 0.2475], ["Si", 0.125, 0.375, 0.2063], ["Si", 0.375, 0.125, 0.2063], ["Si", 0.125, 0.875, 0.2063], ["Si", 0.375, 0.625, 0.2063], ["Si", 0.625, 0.375, 0.2063], ["Si", 0.875, 0.125, 0.2063], ["Si", 0.625, 0.875, 0.2063], ["Si", 0.875, 0.625, 0.2063], ["Si", 0.0, 0.25, 0.165], ["Si", 0.25, 0.0, 0.165], ["Si", 0.0, 0.75, 0.165], ["Si", 0.25, 0.5, 0.165], ["Si", 0.5, 0.25, 0.165], ["Si", 0.75, 0.0, 0.165], ["Si", 0.5, 0.75, 0.165], ["Si", 0.75, 0.5, 0.165], ["Si", 0.125, 0.125, 0.1237], ["Si", 0.375, 0.375, 0.1237], ["Si", 0.125, 0.625, 0.1237], ["Si", 0.375, 0.875, 0.1237], ["Si", 0.625, 0.125, 0.1237], ["Si", 0.875, 0.375, 0.1237], ["Si", 0.625, 0.625, 0.1237], ["Si", 0.875, 0.875, 0.1237], ["Si", 0.0035, 0.9984, 0.0834], ["Si", 0.2506, 0.2522, 0.0847], ["Si", 0.0031, 0.4998, 0.0798], ["Si", 0.2464, 0.7451, 0.0803], ["Si", 0.501, 0.9965, 0.0863], ["Si", 0.7549, 0.2503, 0.0831], ["Si", 0.4974, 0.5038, 0.0768], ["Si", 0.7444, 0.7472, 0.0832], ["Si", 0.1349, 0.3683, 0.0388], ["Si", 0.3816, 0.1257, 0.0482], ["Si", 0.1169, 0.8688, 0.0399], ["Si", 0.3585, 0.633, 0.0309], ["Si", 0.6338, 0.3663, 0.0389], ["Si", 0.8911, 0.1335, 0.043], ["Si", 0.611, 0.8696, 0.0437], ["Si", 0.867, 0.6262, 0.0407], ["Si", 0.0468, 0.2134, 0.9958], ["Si", 0.2488, 0.0087, 0.0089], ["Si", 0.9442, 0.7895, 0.0011], ["Si", 0.2868, 0.4429, 0.9919], ["Si", 0.5418, 0.1983, 0.0049], ["Si", 0.7504, 0.0026, 0.0146], ["Si", 0.4503, 0.8109, 0.9952], ["Si", 0.7568, 0.4928, 0.9973], ["N", 0.9764, 0.049, 0.6608], ["Si", 0.9457, 0.3659, 0.5823], ["O", 0.5509, 0.8295, 0.5246], ["Si", 0.9879, 0.971, 0.8649], ["O", 0.3814, 0.0406, 0.6754], ["O", 0.9246, 0.5321, 0.818], ["Si", 0.5859, 0.8201, 0.9167], ["Si", 0.7055, 0.3076, 0.5571], ["O", 0.2285, 0.8166, 0.7878], ["O", 0.3184, 0.0421, 0.754], ["O", 0.5839, 0.3474, 0.8566], ["O", 0.5618, 0.4555, 0.7709], ["O", 0.7458, 0.0816, 0.6925], ["O", 0.3866, 0.378, 0.4254], ["N", 0.9495, 0.3539, 0.5284], ["O", 0.6578, 0.4582, 0.6988], ["N", 0.2205, 0.3418, 0.5285], ["O", 0.1662, 0.2403, 0.7562], ["O", 0.5104, 0.7564, 0.9533], ["Si", 0.611, 0.8839, 0.4837], ["O", 0.6254, 0.2487, 0.7354], ["O", 0.8452, 0.8827, 0.7155], ["O", 0.0416, 0.8587, 0.8378], ["O", 0.1117, 0.0503, 0.8745], ["Si", 0.4663, 0.4382, 0.8682], ["O", 0.1763, 0.6797, 0.599], ["O", 0.8529, 0.4312, 0.9647], ["O", 0.8062, 0.6598, 0.7573], ["O", 0.8457, 0.9034, 0.9926], ["O", 0.4353, 0.7053, 0.5846], ["Si", 0.4275, 0.5066, 0.781], ["O", 0.9359, 0.0658, 0.518], ["Si", 0.0405, 0.6295, 0.6147], ["Si", 0.4702, 0.6899, 0.7144], ["O", 0.6504, 0.0976, 0.9921], ["O", 0.7039, 0.9924, 0.4967], ["Si", 0.0987, 0.5623, 0.7068], ["O", 0.3611, 0.9693, 0.8536], ["O", 0.3626, 0.4295, 0.5876], ["N", 0.5354, 0.9743, 0.9137], ["O", 0.0985, 0.0191, 0.7819], ["O", 0.9523, 0.7289, 0.9558], ["O", 0.0788, 0.0197, 0.4389], ["Si", 0.7517, 0.9963, 0.8127], ["O", 0.9801, 0.4486, 0.8958], ["O", 0.9075, 0.6795, 0.8807], ["O", 0.4232, 0.5666, 0.6893], ["Si", 0.2444, 0.34, 0.7298], ["Si", 0.8078, 0.8185, 0.6009], ["O", 0.5995, 0.6891, 0.6896], ["Si", 0.8532, 0.8025, 0.7556], ["O", 0.2287, 0.8006, 0.4634], ["O", 0.01, 0.4944, 0.596], ["O", 0.9357, 0.9111, 0.9062], ["O", 0.5062, 0.9453, 0.4541], ["Si", 0.1626, 0.1066, 0.4663], ["O", 0.0593, 0.8557, 0.523], ["Si", 0.0569, 0.1147, 0.6249], ["O", 0.4507, 0.4179, 0.5125], ["Si", 0.2926, 0.6959, 0.5672], ["Si", 0.5798, 0.4838, 0.5026], ["O", 0.7557, 0.496, 0.8752], ["O", 0.7463, 0.09, 0.775], ["Si", 0.1989, 0.8715, 0.5058], ["N", 0.3632, 0.9432, 0.9768], ["O", 0.8671, 0.0326, 0.8428], ["Si", 0.0889, 0.3114, 0.5129], ["O", 0.2862, 0.5848, 0.5347], ["N", 0.3168, 0.1317, 0.9117], ["Si", 0.8503, 0.9809, 0.6759], ["O", 0.0705, 0.2198, 0.476], ["O", 0.5075, 0.5398, 0.9026], ["O", 0.1669, 0.4316, 0.7013], ["O", 0.7826, 0.8894, 0.6428], ["O", 0.6794, 0.7465, 0.5889], ["Si", 0.8474, 0.3776, 0.4877], ["O", 0.6316, 0.1317, 0.4254], ["Si", 0.5065, 0.9417, 0.8624], ["Si", 0.546, 0.4804, 0.9467], ["O", 0.5926, 0.6, 0.5326], ["N", 0.4248, 0.4118, 0.9693], ["O", 0.1473, 0.1029, 0.9879], ["Si", 0.3474, 0.284, 0.9337], ["O", 0.5555, 0.4755, 0.6301], ["O", 0.4339, 0.2464, 0.634], ["Si", 0.4192, 0.043, 0.9392], ["O", 0.0011, 0.7953, 0.7642], ["O", 0.3653, 0.3528, 0.89], ["Si", 0.2886, 0.7376, 0.753], ["N", 0.7087, 0.3953, 0.5124], ["Si", 0.8806, 0.536, 0.7705], ["O", 0.5696, 0.309, 0.5747], ["Si", 0.5657, 0.5418, 0.6728], ["O", 0.1107, 0.6178, 0.4317], ["Si", 0.4108, 0.9912, 0.72], ["O", 0.7305, 0.7921, 0.9221], ["O", 0.0483, 0.6133, 0.6643], ["O", 0.2571, 0.1568, 0.8241], ["O", 0.2244, 0.3378, 0.9578], ["Si", 0.6702, 0.1065, 0.733], ["O", 0.999, 0.5333, 0.7414], ["O", 0.1938, 0.6662, 0.725], ["Si", 0.6627, 0.3899, 0.7423], ["O", 0.8155, 0.2777, 0.8984], ["Si", 0.7936, 0.0388, 0.5322], ["O", 0.0773, 0.0228, 0.5843], ["O", 0.3218, 0.4213, 0.762], ["O", 0.7983, 0.3679, 0.5904], ["O", 0.3299, 0.2589, 0.701], ["Si", 0.3292, 0.1759, 0.6599], ["N", 0.8439, 0.9225, 0.5641], ["O", 0.9964, 0.2498, 0.9506], ["O", 0.2774, 0.1745, 0.446], ["O", 0.6419, 0.5626, 0.9733], ["O", 0.4597, 0.1839, 0.9606], ["O", 0.7806, 0.8617, 0.7943], ["O", 0.6138, 0.9986, 0.8335], ["Si", 0.5642, 0.7216, 0.5588], ["O", 0.7374, 0.1641, 0.5502], ["O", 0.284, 0.823, 0.5421], ["O", 0.411, 0.5074, 0.8296], ["O", 0.9227, 0.4786, 0.4593], ["N", 0.4195, 0.6569, 0.7631], ["Si", 0.9154, 0.3517, 0.9276], ["O", 0.7954, 0.4154, 0.7627], ["O", 0.6873, 0.7792, 0.4578], ["O", 0.5391, 0.7944, 0.8699], ["Si", 0.6974, 0.3642, 0.8884], ["Si", 0.2588, 0.0793, 0.8666], ["O", 0.2194, 0.0194, 0.5011], ["O", 0.8175, 0.2698, 0.4542], ["Si", 0.0899, 0.8738, 0.7923], ["Si", 0.992, 0.962, 0.5498], ["O", 0.6291, 0.362, 0.9325], ["Si", 0.4784, 0.3639, 0.608], ["O", 0.1995, 0.1559, 0.6386], ["O", 0.5717, 0.5208, 0.4546], ["Si", 0.8784, 0.7774, 0.9159], ["O", 0.8818, 0.8801, 0.4253], ["O", 0.5502, 0.0122, 0.7339], ["O", 0.007, 0.2474, 0.6036], ["Si", 0.8963, 0.5387, 0.8663], ["Si", 0.211, 0.1171, 0.7788], ["O", 0.3847, 0.8281, 0.7184], ["Si", 0.327, 0.4408, 0.5395], ["O", 0.9267, 0.7228, 0.6047]]}, "structure_after_r2scan": {"lattice_angstrom": [[10.88, 0.0, 0.0], [0.0, 10.88, 0.0], [0.0, 0.0, 32.968]], "sites_fractional": [["Si", 0.9818, 0.9724, 0.4032], ["Si", 0.2912, 0.2725, 0.4074], ["Si", 0.0012, 0.5213, 0.4163], ["Si", 0.2059, 0.7298, 0.4185], ["Si", 0.5316, 0.024, 0.4106], ["Si", 0.7385, 0.2277, 0.4119], ["Si", 0.4905, 0.4807, 0.4124], ["Si", 0.7642, 0.7899, 0.4131], ["Si", 0.1219, 0.3772, 0.3766], ["Si", 0.3846, 0.1237, 0.3683], ["Si", 0.1234, 0.8606, 0.3674], ["Si", 0.3714, 0.632, 0.3787], ["Si", 0.6305, 0.3739, 0.3715], ["Si", 0.8755, 0.1254, 0.3692], ["Si", 0.6286, 0.8828, 0.368], ["Si", 0.865, 0.6295, 0.3747], ["Si", 0.0039, 0.2539, 0.331], ["Si", 0.2505, 0.9974, 0.3302], ["Si", 0.9928, 0.7419, 0.3287], ["Si", 0.2496, 0.5035, 0.3333], ["Si", 0.5064, 0.2514, 0.3285], ["Si", 0.7528, 0.0034, 0.3274], ["Si", 0.4964, 0.7496, 0.3321], ["Si", 0.7505, 0.5017, 0.3307], ["Si", 0.125, 0.125, 0.2888], ["Si", 0.375, 0.375, 0.2888], ["Si", 0.125, 0.625, 0.2888], ["Si", 0.375, 0.875, 0.2888], ["Si", 0.625, 0.125, 0.2888], ["Si", 0.875, 0.375, 0.2888], ["Si", 0.625, 0.625, 0.2888], ["Si", 0.875, 0.875, 0.2888], ["Si", 0.0, 0.0, 0.2475], ["Si", 0.25, 0.25, 0.2475], ["Si", 0.0, 0.5, 0.2475], ["Si", 0.25, 0.75, 0.2475], ["Si", 0.5, 0.0, 0.2475], ["Si", 0.75, 0.25, 0.2475], ["Si", 0.5, 0.5, 0.2475], ["Si", 0.75, 0.75, 0.2475], ["Si", 0.125, 0.375, 0.2063], ["Si", 0.375, 0.125, 0.2063], ["Si", 0.125, 0.875, 0.2063], ["Si", 0.375, 0.625, 0.2063], ["Si", 0.625, 0.375, 0.2063], ["Si", 0.875, 0.125, 0.2063], ["Si", 0.625, 0.875, 0.2063], ["Si", 0.875, 0.625, 0.2063], ["Si", 0.0, 0.25, 0.165], ["Si", 0.25, 0.0, 0.165], ["Si", 0.0, 0.75, 0.165], ["Si", 0.25, 0.5, 0.165], ["Si", 0.5, 0.25, 0.165], ["Si", 0.75, 0.0, 0.165], ["Si", 0.5, 0.75, 0.165], ["Si", 0.75, 0.5, 0.165], ["Si", 0.125, 0.125, 0.1237], ["Si", 0.375, 0.375, 0.1237], ["Si", 0.125, 0.625, 0.1237], ["Si", 0.375, 0.875, 0.1237], ["Si", 0.625, 0.125, 0.1237], ["Si", 0.875, 0.375, 0.1237], ["Si", 0.625, 0.625, 0.1237], ["Si", 0.875, 0.875, 0.1237], ["Si", 0.0021, 0.0006, 0.0831], ["Si", 0.2491, 0.2544, 0.0844], ["Si", 0.0009, 0.5017, 0.0797], ["Si", 0.2448, 0.7475, 0.0799], ["Si", 0.4987, 0.9988, 0.0859], ["Si", 0.7546, 0.252, 0.0827], ["Si", 0.4966, 0.5052, 0.0768], ["Si", 0.7418, 0.7494, 0.0827], ["Si", 0.1325, 0.3719, 0.0387], ["Si", 0.3795, 0.1291, 0.0476], ["Si", 0.1167, 0.8731, 0.0392], ["Si", 0.3594, 0.6391, 0.0298], ["Si", 0.6331, 0.3703, 0.0386], ["Si", 0.891, 0.137, 0.0424], ["Si", 0.6091, 0.8734, 0.0427], ["Si", 0.8668, 0.6307, 0.04], ["Si", 0.0462, 0.2186, 0.9953], ["Si", 0.2473, 0.0141, 0.0076], ["Si", 0.9436, 0.7954, 0.0006], ["Si", 0.2851, 0.4482, 0.9915], ["Si", 0.5406, 0.2024, 0.0047], ["Si", 0.7488, 0.007, 0.0144], ["Si", 0.4512, 0.818, 0.9932], ["Si", 0.7538, 0.4998, 0.9967], ["N", 0.9714, 0.0524, 0.6573], ["Si", 0.9431, 0.3689, 0.5803], ["O", 0.551, 0.8291, 0.5227], ["Si", 0.9951, 0.9771, 0.8623], ["O", 0.3826, 0.0479, 0.6734], ["O", 0.9252, 0.5418, 0.8168], ["Si", 0.5899, 0.8322, 0.9154], ["Si", 0.7038, 0.3089, 0.5545], ["O", 0.2307, 0.8232, 0.7849], ["O", 0.3207, 0.0507, 0.7519], ["O", 0.5804, 0.3567, 0.8555], ["O", 0.5639, 0.4628, 0.7681], ["O", 0.7426, 0.0874, 0.689], ["O", 0.3847, 0.3787, 0.4241], ["N", 0.9461, 0.3572, 0.5265], ["O", 0.6599, 0.4649, 0.6959], ["N", 0.216, 0.3444, 0.5275], ["O", 0.1676, 0.2478, 0.7534], ["O", 0.5109, 0.7662, 0.9506], ["Si", 0.6104, 0.8828, 0.4816], ["O", 0.6309, 0.2573, 0.7329], ["O", 0.8392, 0.8894, 0.7131], ["O", 0.0458, 0.8629, 0.8352], ["O", 0.1204, 0.0548, 0.8707], ["Si", 0.4631, 0.4486, 0.867], ["O", 0.1739, 0.6806, 0.5961], ["O", 0.849, 0.4429, 0.9627], ["O", 0.8093, 0.6697, 0.7557], ["O", 0.8449, 0.9087, 0.9916], ["O", 0.4325, 0.7093, 0.5833], ["Si", 0.4301, 0.5139, 0.7787], ["O", 0.9357, 0.0676, 0.516], ["Si", 0.0384, 0.6332, 0.6127], ["Si", 0.4716, 0.695, 0.7112], ["O", 0.6484, 0.1021, 0.9913], ["O", 0.7055, 0.9905, 0.4939], ["Si", 0.1005, 0.5718, 0.7047], ["O", 0.3719, 0.9846, 0.8503], ["O", 0.3624, 0.4337, 0.5854], ["N", 0.5382, 0.9861, 0.9125], ["O", 0.1032, 0.0279, 0.7804], ["O", 0.9552, 0.7381, 0.9547], ["O", 0.0766, 0.0231, 0.4369], ["Si", 0.7594, 0.0082, 0.8106], ["O", 0.9775, 0.4546, 0.8945], ["O", 0.9067, 0.6872, 0.8796], ["O", 0.4242, 0.5714, 0.6863], ["Si", 0.2458, 0.3483, 0.7274], ["Si", 0.8054, 0.8211, 0.5987], ["O", 0.5998, 0.6944, 0.686], ["Si", 0.8544, 0.8127, 0.7536], ["O", 0.2264, 0.804, 0.4614], ["O", 0.0049, 0.4979, 0.5946], ["O", 0.9405, 0.9183, 0.9032], ["O", 0.5048, 0.9449, 0.4526], ["Si", 0.1588, 0.1097, 0.4648], ["O", 0.0569, 0.8559, 0.5219], ["Si", 0.0547, 0.119, 0.6224], ["O", 0.4468, 0.4159, 0.51], ["Si", 0.2912, 0.6979, 0.5648], ["Si", 0.5752, 0.4844, 0.5009], ["O", 0.7539, 0.504, 0.8726], ["O", 0.7531, 0.0978, 0.7717], ["Si", 0.1955, 0.8737, 0.504], ["N", 0.3636, 0.9511, 0.9752], ["O", 0.8782, 0.0431, 0.8391], ["Si", 0.0856, 0.3152, 0.5108], ["O", 0.2869, 0.5873, 0.532], ["N", 0.3215, 0.1422, 0.9094], ["Si", 0.8458, 0.985, 0.6729], ["O", 0.0672, 0.2246, 0.4736], ["O", 0.5057, 0.5499, 0.9013], ["O", 0.1673, 0.4403, 0.6994], ["O", 0.7775, 0.8918, 0.6404], ["O", 0.6782, 0.7469, 0.5869], ["Si", 0.8438, 0.3795, 0.4854], ["O", 0.6273, 0.1335, 0.4243], ["Si", 0.5158, 0.9568, 0.861], ["Si", 0.5435, 0.4904, 0.9456], ["O", 0.5847, 0.5982, 0.532], ["N", 0.4208, 0.4219, 0.967], ["O", 0.1465, 0.1083, 0.986], ["Si", 0.3478, 0.294, 0.9326], ["O", 0.5564, 0.4782, 0.6273], ["O", 0.4316, 0.2494, 0.6309], ["Si", 0.4206, 0.0529, 0.9382], ["O", 0.0031, 0.81, 0.7604], ["O", 0.3602, 0.3648, 0.8886], ["Si", 0.2918, 0.746, 0.7499], ["N", 0.7059, 0.3986, 0.5104], ["Si", 0.8839, 0.5463, 0.7691], ["O", 0.5681, 0.3101, 0.5724], ["Si", 0.5665, 0.5461, 0.6697], ["O", 0.1071, 0.6207, 0.4305], ["Si", 0.4134, 0.0001, 0.718], ["O", 0.734, 0.8038, 0.9212], ["O", 0.0474, 0.6197, 0.6622], ["O", 0.262, 0.1693, 0.8215], ["O", 0.2231, 0.3419, 0.9576], ["Si", 0.6731, 0.1147, 0.7305], ["O", 0.0044, 0.5463, 0.7408], ["O", 0.1974, 0.6773, 0.7209], ["Si", 0.6665, 0.3989, 0.7398], ["O", 0.8117, 0.2864, 0.8974], ["Si", 0.7927, 0.0399, 0.5295], ["O", 0.077, 0.027, 0.5821], ["O", 0.3245, 0.4284, 0.7596], ["O", 0.7961, 0.3666, 0.5885], ["O", 0.3307, 0.2677, 0.6981], ["Si", 0.3276, 0.1816, 0.6577], ["N", 0.8424, 0.9252, 0.5621], ["O", 0.991, 0.2569, 0.9505], ["O", 0.2752, 0.1759, 0.4449], ["O", 0.6399, 0.5712, 0.9725], ["O", 0.4587, 0.1933, 0.96], ["O", 0.7835, 0.8719, 0.7925], ["O", 0.6242, 0.0155, 0.8328], ["Si", 0.5615, 0.7225, 0.5572], ["O", 0.7354, 0.1659, 0.5466], ["O", 0.2828, 0.8246, 0.5395], ["O", 0.4115, 0.5162, 0.8272], ["O", 0.9215, 0.4776, 0.4569], ["N", 0.4212, 0.6631, 0.7597], ["Si", 0.9117, 0.3592, 0.9269], ["O", 0.7993, 0.4262, 0.7597], ["O", 0.6859, 0.7772, 0.4559], ["O", 0.5493, 0.8097, 0.8677], ["Si", 0.6944, 0.3739, 0.8871], ["Si", 0.2665, 0.0904, 0.864], ["O", 0.2127, 0.0221, 0.4999], ["O", 0.8126, 0.27, 0.4528], ["Si", 0.0932, 0.8823, 0.7898], ["Si", 0.9908, 0.9642, 0.5483], ["O", 0.6265, 0.3729, 0.9311], ["Si", 0.4778, 0.3669, 0.6054], ["O", 0.1966, 0.1588, 0.6376], ["O", 0.5672, 0.5236, 0.4531], ["Si", 0.8814, 0.7866, 0.9149], ["O", 0.8798, 0.8815, 0.4243], ["O", 0.5519, 0.022, 0.7325], ["O", 0.0077, 0.2516, 0.601], ["Si", 0.8952, 0.5465, 0.8652], ["Si", 0.2144, 0.1267, 0.7769], ["O", 0.3877, 0.8364, 0.716], ["Si", 0.3247, 0.4425, 0.5374], ["O", 0.9255, 0.7275, 0.6029]]}, "definitions": "The barrier for holes is the channel's valence edge less the insulator's, and that for electrons is the insulator's conduction edge less the channel's. By our own rule, the glass's valence edge passes over one filled level for every 20 anions, which in oxides usually puts it 0.2 to 0.7 eV under the highest, and with nitrogen can put it further. Its conduction edge passes over up to as many empty levels that are spread over fewer than ten atoms.", "run_times": ["r²SCAN and HSE06 on the channel's crystal in our DFT code (8 atoms): 26 s on 16 vCPUs (Intel Xeon).", "melt, quench and vibrations of the glass with PET-MAD, 6 runs (119 atoms): 1,652 to 2,579 s each on 4 vCPUs (AMD EPYC).", "r²SCAN relaxation of the glass in our DFT code, 6 runs (119 atoms): 101 to 241 s each on 16 vCPUs (AMD EPYC, Intel Xeon).", "levels of the glass in our DFT code, once with HSE06 and twice with dielectric-dependent PBE0, 6 runs (119 atoms): 208 to 285 s each on 16 vCPUs (AMD EPYC).", "melt and quench of the insulator on the channel with PET-MAD, 10 runs (234 atoms): 752 to 1,175 s each on 16 vCPUs (AMD EPYC, Intel Xeon).", "r²SCAN relaxation of the stack in our DFT code, 10 runs (234 atoms): 81 to 253 s each on 16 vCPUs (AMD EPYC, Intel Xeon)."]}